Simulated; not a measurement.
{"formula": "AgRhTe4", "space_group": "P2/m", "property": "electric field gradients and quadrupole couplings", "method": {"name": "r²SCAN+rVV10", "program": "dft", "known_error": "In our tests on 74 crystals, 83 quadrupole couplings of various elements lay typically 10% from the measured ones, and within 25% four times in five, though small ones can be far off."}, "notes": ["The gradients are for atoms at rest. Vzz is the tensor's principal value of largest size. A site's number counts its element's sites in the structure's order.", "Spin–orbit coupling is left out, which can move the gradients at and beside Te. In our tests it moved some heavy elements' by next to nothing, and Bi's in Bi₂Se₃ by over half."], "caution": "Some of these results are doubtful; see the notes after them.", "structure": {"cell": {"a": 5.224, "b": 4.067, "c": 7.395, "beta": 88.71}, "sites": [["Ag", "1a", 0, 0, 0], ["Rh", "1f", 0, 0.5, 0.5], ["Te", "2m", 0.2811, 0, 0.6198], ["Te", "2n", 0.2387, 0.5, 0.1798]], "relaxed_in": "r²SCAN+rVV10", "starting_structure": "a calculated one from the Alexandria database"}, "values": {"sites": {"Ag": {"Vzz_1e21_V_per_m2": 9.07, "asymmetry": 0.23, "Vzz_axis": "at 88° to its shortest bond (to Te)"}, "Rh": {"Vzz_1e21_V_per_m2": 2.24, "asymmetry": 0.21}, "Te1": {"Vzz_1e21_V_per_m2": 36.6, "asymmetry": 0.1}, "Te2": {"Vzz_1e21_V_per_m2": 14.8, "asymmetry": 0.41}}}, "ground_state": {"method": "r²SCAN+rVV10", "program": "dft", "energy_above_hull_meV_per_atom": 29, "magnetic_order": "none"}, "notes_on_the_results": {"notes": ["By Löwdin's projections, Ag's d orbitals hold 9.74 electrons, and dxy + dx²−y² − (dxz + dyz)/2 − dz² is −0.14, with z along the axis of Vzz. These counts move charge from anions to cations, so they compare only between sites with like neighbours, and to about 0.03 electron. A positive imbalance makes Vzz more positive, but uneven p orbitals, which aren't counted, often outweigh it.", "At Rh, Te1 and Te2, a coarser mesh of k-points may change the gradient by up to a quarter, or by 0.04 × 10²¹ V/m² where it is small."]}, "run_times": {"this_property": ["r²SCAN+rVV10 single point with electric field gradients, 2 runs (6 atoms): 14 s (1,188 k-points) and 26 s (2,464 k-points) on 16 vCPUs (AMD EPYC).", "r²SCAN+rVV10 single point (6 atoms, 540 k-points): 11 s on 16 vCPUs (AMD EPYC).", "Together these used 14 vCPU-minutes."]}}